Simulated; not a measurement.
{"formula": "Na4PtIn3O8", "space_group": "C2/m", "property": "relaxed structure and formation energy", "method": {"name": "r²SCAN", "program": "dft", "known_error": "On oxides and halides in our tests, it missed measured formation enthalpies by 0.07 eV per atom and volumes by 1% on average. Its competing phases and elements may have used any of our builds. Put on one zero, their energies agreed within 0.13 meV per atom in nine of ten, but about one magnetic run in fifty ended in another state."}, "notes": ["The values with spin–orbit coupling rest on a further run, with no atom moved and the spins started along c. All the others leave it out.", "The hull is built from a list of measured and predicted phases of these elements, in the same method. Most of those were relaxed by a learned potential and then loosely by DFT, which in a few left the potential's cell as it was.", "In our tests the cohesive energies of 22 transition metals missed by 0.4 eV per atom on average, and a compound carries its elements' errors in proportion.", "A label such as Na1 counts that element's sites, in the structure's order.", "The formation energy is relative to bcc Na, fcc Pt, tetragonal In and O₂ molecules.", "Our list of phases has no other structure of this formula, so none was compared.", "With spin–orbit coupling a gap in r²SCAN is usually too narrow, so it needn't be nearer the real one than the gap without.", "The magnetic orders were compared without spin–orbit coupling, which is strong on Pt, and can change which is lowest.", "r²SCAN can choose the wrong magnetic order, or give one to a crystal that really has none."], "caution": "Some of these results are doubtful; see the notes after them.", "values": {"formation_energy_eV_per_atom": -1.636, "energy_above_hull_meV_per_atom": 65, "cohesive_energy_eV_per_atom": 4.13, "band_gap_eV": 1.19, "density_g_per_cm3": 6.43, "volume_Å3_per_atom": 12.26, "magnetic_order": "antiferromagnetic", "kind_of_order_is_decided_in_this_method": true, "net_moment_μB_per_formula_unit": 0.0, "formation_energy_with_spin_orbit_eV_per_atom": -1.638, "band_gap_with_spin_orbit_eV": 1.08, "dimensions_of_bonding": 3, "is_polar": false, "nearest_neighbours_Å": {"Pt–O": 2.08, "In–O": 2.16, "Na–O": 2.29}, "neighbours": {"Na1, Na2 and Na3": "6 O at 2.29 to 2.51 Å [NaO₆ octahedron, angles 79 to 101°]", "Pt": "6 O (4 at 2.08 and 2 at 2.44 Å)", "In1 and In2": "6 O at 2.16 to 2.24 Å [InO₆ octahedron, angles 81 to 99°]", "O1": "2 In at 2.16 Å, 3 Na (1 at 2.29 and 2 at 2.41 Å) and 1 Pt at 2.44 Å", "O2": "3 In (2 at 2.20 and 1 at 2.22 Å) and 3 Na (2 at 2.38 and 1 at 2.51 Å)", "O3": "1 Pt at 2.08 Å, 2 In at 2.20 and 2.24 Å and 3 Na (1 at 2.39, 1 at 2.49 and 1 at 2.50 Å)"}, "shortest_distances_of_other_pairs_Å": {"Na–Na": 3.19, "Pt–In": 3.19, "In–In": 3.19, "Na–Pt": 3.26, "Na–In": 3.26}, "lowest_mixture_of_other_formulas": [{"formula": "NaInO2", "space_group": "R-3m", "share_of_atoms": 0.75, "formation_energy_eV_per_atom": -1.88, "structure_is_from": "the Materials Project"}, {"formula": "Na2PtO3", "space_group": "Fddd", "share_of_atoms": 0.15, "formation_energy_eV_per_atom": -1.335, "structure_is_from": "the Materials Project"}, {"formula": "NaPt3O4", "space_group": "Pm-3n", "share_of_atoms": 0.1, "formation_energy_eV_per_atom": -0.91, "structure_is_from": "the Materials Project"}], "energy_above_that_mixture_meV_per_atom": 65}, "structure": {"cell": {"a": 11.377, "b": 6.385, "c": 6.51, "beta": 123.97}, "sites": [["Na", "2a", 0, 0, 0], ["Na", "2b", 0, 0.5, 0], ["Na", "4e", 0.25, 0.25, 0], ["Pt", "2c", 0, 0, 0.5], ["In", "2d", 0, 0.5, 0.5], ["In", "4f", 0.25, 0.25, 0.5], ["O", "4i", 0.258, 0, 0.7311], ["O", "4i", 0.2649, 0, 0.284], ["O", "8j", 0.0133, 0.2376, 0.2957]], "relaxed_in": "r²SCAN", "before_relaxation": {"source": "a calculated one from the Alexandria database", "space_group": "C2/m", "cell": {"a": 11.538, "b": 6.476, "c": 6.619, "beta": 123.89}, "sites": [["Na", "2a", 0, 0, 0], ["Na", "2b", 0, 0.5, 0], ["Na", "4e", 0.25, 0.25, 0], ["Pt", "2c", 0, 0, 0.5], ["In", "2d", 0, 0.5, 0.5], ["In", "4f", 0.25, 0.25, 0.5], ["O", "4i", 0.2579, 0, 0.7305], ["O", "4i", 0.2646, 0, 0.2839], ["O", "8j", 0.0134, 0.2368, 0.297]]}}, "notes_on_the_results": {"notes": ["DFT reaches this structure both by itself and after a learned potential has taken the relaxation's first steps. No distortion of lower symmetry was looked for, except any that an order of spins or orbitals brings, so the crystal may be unstable against one.", "Through their 6 O, Na1 and Na3 each share edges with 6 Na, 2 Pt and 4 In, and corners with 6 In. Through its 6 O, Na2 shares edges with 6 Na and 6 In, and corners with 6 Pt. Through its 6 O, Pt shares edges with 6 Na and 6 In, and corners with 6 Na. Through its 6 O, each In shares edges with 6 Na, 2 Pt and 4 In, and corners with 6 Na.", "Whether the band gap is direct is left open, since the calculated cell, of 32 atoms, is nearly 8 copies of a smaller one, whose bands it folds together.", "Its band edges weren't searched for again with spin–orbit coupling, so its gap with that may be too wide.", "Without a U, the gap in r²SCAN of a compound with moments on an open d shell can be several times too narrow."]}, "run_times": {"relaxation_and_ground_state": ["The learned potential PET-MAD, first guess at the structure, which DFT may not use (16 atoms): 18 s on 4 vCPUs (AMD EPYC).", "r²SCAN single point, 3 runs (16 atoms): from 16 s to 29 s (both of those: 48 k-points, spin-polarised) on 4 vCPUs (Intel Xeon), summing to 67 s.", "r²SCAN single point, 12 runs (spin-polarised): from 7 s (16 atoms, 128 k-points, light settings) to 24 s (32 atoms, 64 k-points, light settings) on 16 vCPUs (Intel Xeon), summing to 3.3 min.", "r²SCAN relaxation, 4 runs (16 atoms, spin-polarised): from 16 s (48 k-points, 6 steps) to 35 s (120 k-points, 9 steps) on 16 vCPUs (Intel Xeon), summing to 98 s.", "r²SCAN single point with band energies, 3 runs (32 atoms, spin-polarised): from 16 s (18 k-points, bands at 10 k-points) to 60 s (108 k-points, bands at 63 k-points) on 16 vCPUs (Intel Xeon), summing to 1.9 min.", "r²SCAN+SOC single point with band energies (32 atoms, 18 k-points, bands at 10 k-points): 57 s on 16 vCPUs (Intel Xeon).", "Together these used 2.2 vCPU-hours."]}}